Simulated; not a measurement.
{"formula": "Pb2P3O10", "space_group": "Cm", "property": "lattice thermal conductivity", "of": {"temperature_K": 300}, "method": {"name": "harmonic phonons by finite displacements in r²SCAN", "program": "Our DFT code for the forces and phonopy 4.13 for the interpolation, with our own scripts for the force constants and sums", "known_error": "In our tests of r²SCAN, 11 of 136 crystals with a measured structure had an imaginary mode, and in 7 crystals whose lowest mode was at 20i to 73i cm⁻¹, VASP's lay within 9 cm⁻¹ of it."}, "notes": ["The electrons are smeared by 0.15 eV, which weakens any anomaly that comes from the Fermi surface.", "In a metal an imaginary mode can depend on the functional: in our test on a compound without moments, one of about 70i cm⁻¹ in r²SCAN was a real 75 in PBEsol.", "The k-points can move a metal's low modes far: in our tests a denser mesh raised one by half in one metal, and made a large imaginary one real in another.", "The vibrations are calculated without spin–orbit coupling, which can shift them with such heavy atoms."], "structure": {"cell": {"a": 5.536, "b": 14.834, "c": 4.914, "beta": 98.26}, "sites": [["Pb", "4b", 0, 0.1473, 0], ["P", "2a", 0.4526, 0, 0.7524], ["P", "4b", 0.0789, 0.3405, 0.4602], ["O", "2a", 0.2585, 0, 0.9393], ["O", "2a", 0.7163, 0, 0.873], ["O", "4b", 0.1558, 0.2831, 0.7176], ["O", "4b", 0.2976, 0.3886, 0.3776], ["O", "4b", 0.3929, 0.0839, 0.5512], ["O", "4b", 0.4148, 0.2079, 0.231]], "relaxed_in": "r²SCAN", "starting_structure": "a calculated one from the Materials Project"}, "values": {"conductivity_W_per_m_K": null}, "ground_state": {"method": "r²SCAN", "program": "our DFT code", "energy_above_hull_meV_per_atom": 64, "magnetic_order": "none"}, "notes_on_the_results": {"notes": ["No conductivity was calculated, since the Boltzmann equation needs every phonon to be real.", "There are imaginary modes at 3 of the 6 wavevectors that were calculated. The lowest calculated mode is 57i cm⁻¹ at Γ. It has 63% of its kinetic energy on O, 19% on Pb and 18% on P. O moves furthest. So the crystal, as calculated, would distort at 0 K, unless zero-point motion prevents it. Heat can make such a structure stable, which harmonic phonons can't show."]}, "run_times": {"this_property": ["Our DFT code, r²SCAN single point, 436 runs: from 11 s (15 atoms, 256 k-points) to 1.7 min (30 atoms, 240 k-points) on 16 vCPUs, summing to 4.1 h.", "phonopy, phonon spectrum and thermal properties from given force constants (15 atoms): 3 s on 4 vCPUs (Intel Xeon).", "phonopy, phonon density of states from given force constants (15 atoms): 3 s on 4 vCPUs (Intel Xeon).", "Together these used 65 vCPU-hours."]}}